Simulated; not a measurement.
{"formula": "AgGeH2F8", "space_group": "P-1", "property": "relaxed structure and formation energy", "method": {"name": "r²SCAN+rVV10", "program": "dft", "known_error": "On molecular and organic crystals with hydrogen in our tests, none with a Hubbard U, it put 14 formation energies 0.1 eV per atom below their measured enthalpies, and made volumes 5% too small, on average. Its competing phases and elements may have used any of our builds. Put on one zero, their energies agreed within 0.13 meV per atom in nine of ten, but about one magnetic run in fifty ended in another state."}, "notes": ["A learned potential took the relaxation's first steps, and DFT finished it. No distortion of lower symmetry was looked for, except any that an order of spins or orbitals brings, so the crystal may be unstable against one.", "The hull is built from a list of measured and predicted phases of these elements, in the same method. Most of those were relaxed by a learned potential and then loosely by DFT, which in a few left the potential's cell as it was.", "In our tests the cohesive energies of 22 transition metals missed by 0.4 eV per atom on average, and a compound carries its elements' errors in proportion.", "A label such as F1 counts that element's sites, in the structure's order.", "Through its 6 F, Ag shares edges with 2 Ge. Through its 6 F, Ge shares edges with 2 Ag.", "The formation energy is relative to fcc Ag, diamond Ge, H₂ molecules and F₂ molecules.", "Our list of phases has no other structure of this formula, so none was compared.", "Its gap is called direct or indirect in the zone of the magnetic cell, which is twice as large as the crystal's primitive cell and folds its bands.", "Without a U, the gap in r²SCAN+rVV10 of a compound with moments on an open d shell can be several times too narrow.", "r²SCAN+rVV10 can choose the wrong magnetic order, or give one to a crystal that really has none."], "caution": "Some of these results are doubtful; see the notes after them.", "structure": {"cell": {"a": 4.602, "b": 4.772, "c": 6.558, "alpha": 101.03, "beta": 91.57, "gamma": 102.44}, "sites": [["Ag", "1a", 0, 0, 0], ["Ge", "1b", 0, 0, 0.5], ["H", "2i", 0.2709, 0.5369, 0.8261], ["F", "2i", 0.2112, 0.1581, 0.2943], ["F", "2i", 0.2303, 0.7581, 0.501], ["F", "2i", 0.2429, 0.2591, 0.7141], ["F", "2i", 0.3019, 0.707, 0.9473]], "relaxed_in": "r²SCAN+rVV10", "before_relaxation": {"source": "a calculated one from the Alexandria database", "space_group": "P-1", "cell": {"a": 4.87, "b": 4.941, "c": 6.773, "alpha": 103.14, "beta": 91.18, "gamma": 102.79}, "sites": [["Ag", "1a", 0, 0, 0], ["Ge", "1b", 0, 0, 0.5], ["H", "2i", 0.2511, 0.5282, 0.8214], ["F", "2i", 0.2008, 0.1507, 0.2964], ["F", "2i", 0.2226, 0.7662, 0.4957], ["F", "2i", 0.2391, 0.267, 0.714], ["F", "2i", 0.2827, 0.7105, 0.9391]]}}, "values": {"formation_energy_eV_per_atom": -1.951, "energy_above_hull_meV_per_atom": 60, "cohesive_energy_eV_per_atom": 3.53, "band_gap_eV": 1.31, "gap_is_direct": false, "least_direct_gap_eV": 1.43, "density_g_per_cm3": 4.04, "volume_Å3_per_atom": 11.47, "magnetic_order": "antiferromagnetic", "kind_of_order_is_decided_in_this_method": false, "net_moment_μB_per_formula_unit": 0.0, "dimensions_of_bonding": 1, "is_polar": false, "nearest_neighbours_Å": {"H–F": 1.0, "Ge–F": 1.73, "Ag–F": 2.06}, "neighbours": {"Ag": "6 F (2 at 2.06, 2 at 2.16 and 2 at 2.59 Å)", "Ge": "6 F (2 at 1.73, 2 at 1.84 and 2 at 1.87 Å) [GeF₆ octahedron, angles 87 to 93°]", "H": "1 F at 1.00 Å, facing 1 F at 1.36 Å (F–H···F 161°)", "F1": "1 Ge at 1.87 Å and 1 Ag at 2.06 Å (Ge–F–Ag 113°)", "F2": "1 Ge at 1.73 Å", "F3": "1 H at 1.36 Å (bonded to another atom), 1 Ge at 1.84 Å and 1 Ag at 2.59 Å (Ge–F–Ag 94°)", "F4": "1 H at 1.00 Å and 1 Ag at 2.16 Å"}, "shortest_distances_of_other_pairs_Å": {"Ag–Ge": 3.28}, "lowest_mixture_of_other_formulas": [{"formula": "AgGeF6", "space_group": "P-1", "share_of_atoms": 0.667, "formation_energy_eV_per_atom": -2.178, "structure_is_by_analogy": true}, {"formula": "HF", "space_group": "Cmc2_1", "share_of_atoms": 0.333, "formation_energy_eV_per_atom": -1.678, "structure_is_from": "our own calculations"}], "energy_above_that_mixture_meV_per_atom": 60}, "notes_on_the_results": {"notes": ["The lowest orders that were compared lie within 1 meV per magnetic atom of each other, so in this method the crystal would order only below about 10 K, if at all, unless other pairs of spins couple more strongly.", "The strongest bonds, judged by their lengths, form chains, and the shortest contact between those is H–F at 1.36 Å. Between atoms other than H it is F–F at 2.34 Å.", "The magnetic order is undecided, since the lowest states are too close to rank with confidence.", "The gap depends on the order: in r²SCAN+rVV10 and on the same k-points, another state, with a net moment of 1.0 μB per formula unit, has a gap that is 0.10 eV narrower."]}, "run_times": {"relaxation_and_ground_state": ["The learned potential PET-MAD, first guess at the structure, which DFT may not use (12 atoms): 10 s on 4 vCPUs (AMD EPYC).", "r²SCAN+rVV10 single point, 9 runs (spin-polarised): from 3 s (24 atoms, 24 k-points, light settings) to 16 s (12 atoms, 75 k-points) on 16 vCPUs, summing to 74 s.", "r²SCAN+rVV10 single point, 5 runs (12 atoms, light settings): from 12 s (48 k-points) to 19 s (48 k-points, spin-polarised) on 4 vCPUs (Intel Xeon), summing to 85 s.", "r²SCAN+rVV10 relaxation, 3 runs (spin-polarised): from 9 s (12 atoms, 288 k-points, 2 steps) to 31 s (24 atoms, 144 k-points, 2 steps) on 16 vCPUs, summing to 66 s.", "r²SCAN+rVV10 single point with band energies, 2 runs (24 atoms, 144 k-points, spin-polarised): 28 s (bands at 37 k-points) and 44 s (bands at 158 k-points) on 16 vCPUs (Intel Xeon).", "Together these used 63 vCPU-minutes."]}}